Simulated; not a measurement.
{"formula": "SrZnF4", "space_group": "I4_1/a", "property": "surface energy and band edges", "of": {"face": "(1 0 1)", "termination": "F, with Zn at 0.39 Å beneath it as cut"}, "method": {"name": "r²SCAN on a slab, with HSE06 for the band edges that are marked so", "program": "dft", "known_error": "In our tests on ten faces, ionisation energies were on average 0.4 eV off in HSE06 and 0.8 in r²SCAN, and up to 1.1 and 1.7 too low (MgO), and seven faces' affinities 0.3 and 0.4 eV off on average, and up to 0.9 and 1.2; the surface energy is untested."}, "notes": ["The band edges are the crystal's own, and leave out the face's states in the gap.", "The cut breaks 5.7 Sr–F (2.48 Å) and 5.7 Zn–F (1.92 Å) bonds per nm², for the two new faces together.", "The slab is bare and stoichiometric. A learned potential (PET-OMat) chose its cut and starting positions, from which r²SCAN relaxed it, with its middle held. A reconstruction may have been missed.", "The remaining notes are on the crystal's structure and ground state.", "The gap of a halide in r²SCAN is typically 25 to 35% too narrow, by our tests."], "values": {"surface_energy_J_per_m2": 0.61, "ionisation_energy_eV": 8.71, "electron_affinity_eV": 2.8, "ionisation_energy_hse06_eV": 9.96, "electron_affinity_hse06_eV": 2.35, "gap_at_face_eV": 5.14, "filled_surface_states_above_valence_top_eV": 0.77, "tensile_surface_stress_averaged_over_directions_N_per_m": 0.3, "outer_atoms_move_out_from_slab_middle_A": {"F": -0.16}}, "structure": {"origin_choice": 2, "cell": {"a": 5.445, "c": 11.635}, "sites": [["Sr", "4a", 0, 0.25, 0.125], ["Zn", "4b", 0, 0.25, 0.625], ["F", "16f", 0.1638, -0.0036, 0.7103]], "relaxed_in": "r²SCAN", "starting_structure": "a measured one from the Crystallography Open Database", "slab": {"atoms": 60, "thickness_A": 24.7, "surface_cell": {"a": 5.45, "b": 6.98, "gamma": 113.0}}}, "ground_state": {"method": "r²SCAN", "program": "dft", "energy_above_hull_meV_per_atom": 17, "magnetic_order": "none"}, "notes_on_the_results": {"notes": ["Relaxing forms new Zn–F bonds of 2.01 Å in place of severed ones.", "Another cut of this face gives 0.71 J/m²."]}, "run_times": {"this_property": ["The learned potential PET-OMat, first guess at the structure, which DFT may not use (12 atoms): 11 s on 4 vCPUs (AMD EPYC).", "The learned potential PET-OMat, screening and relaxations of candidate slabs, 3 runs (at most 128 atoms): from 1.8 min (1 face) to 6.4 min (12 faces) on 16 vCPUs, summing to 10 min.", "r²SCAN relaxation in a fixed cell, 8 runs (9 k-points, cell with vacuum): from 9 s (24 atoms, 5 steps) to 43 s (60 atoms, 7 steps) on 16 vCPUs (AMD EPYC), summing to 3.4 min.", "r²SCAN single point, 7 runs: from 11 s (12 atoms, 72 k-points) to 28 s (24 atoms, 16 k-points, cell with vacuum) on 4 vCPUs (AMD EPYC), summing to 2.1 min.", "r²SCAN single point, 8 runs (cell with vacuum): from 12 s (48 atoms, 4 k-points) to 28 s (72 atoms, 9 k-points) on 16 vCPUs (AMD EPYC), summing to 2.5 min.", "r²SCAN single point with band energies, 4 runs (cell with vacuum): from 28 s (36 atoms, 16 k-points, bands at 38 k-points) to 68 s (60 atoms, 12 k-points, bands at 29 k-points) on 16 vCPUs (AMD EPYC), summing to 3.3 min.", "r²SCAN single point with band energies, 2 runs (12 atoms, bands at 1 k-point): 7 s (32 k-points) and 7 s (4×4×4 k-mesh) on 4 vCPUs (AMD EPYC).", "HSE06 single point with band energies (12 atoms, 32 k-points, bands at 1 k-point): 11 s on 16 vCPUs (AMD EPYC).", "HSE06 single point, 4 runs (cell with vacuum): from 26 s (24 atoms, 9 k-points) to 47 s (48 atoms, 4 k-points) on 16 vCPUs (AMD EPYC), summing to 2.5 min.", "Together these used 6.0 vCPU-hours.", "These runs were for 4 cuts of its faces together."]}}